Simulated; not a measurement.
{"formula": "Nb5Ga13", "space_group": "Cmmm", "property": "electric field gradients and quadrupole couplings", "method": {"name": "r²SCAN", "program": "dft", "known_error": "In our tests on 74 crystals, 83 quadrupole couplings of various elements lay typically 10% from the measured ones, and within 25% four times in five, though small ones can be far off."}, "notes": ["The gradients are for atoms at rest. Vzz is the tensor's principal value of largest size. A coupling is the size of eQVzz/h, for the isotope's tabulated quadrupole moment Q (Stone, IAEA, INDC(NDS)-0833, 2021). A site's number counts its element's sites in the structure's order."], "caution": "Some of these results are doubtful; see the notes after them.", "values": {"sites": {"Nb1": {"Vzz_1e21_V_per_m2": -6.09, "asymmetry": 0.0, "isotope": "93Nb", "quadrupole_coupling_size_MHz": 47.1, "highest_NQR_line_MHz": 7.85}, "Nb2": {"Vzz_1e21_V_per_m2": -3.04, "asymmetry": 0.06, "isotope": "93Nb", "quadrupole_coupling_size_MHz": 23.5, "highest_NQR_line_MHz": 3.91}, "Nb3": {"Vzz_1e21_V_per_m2": -5.85, "asymmetry": 0.04, "isotope": "93Nb", "quadrupole_coupling_size_MHz": 45.3, "highest_NQR_line_MHz": 7.55}, "Ga1": {"Vzz_1e21_V_per_m2": 12.8, "asymmetry": 0.01, "Vzz_axis": "along b", "isotope": "69Ga", "quadrupole_coupling_size_MHz": 53.1, "highest_NQR_line_MHz": 26.6}, "Ga2": {"Vzz_1e21_V_per_m2": 12.9, "asymmetry": 0.01, "Vzz_axis": "along b", "isotope": "69Ga", "quadrupole_coupling_size_MHz": 53.1, "highest_NQR_line_MHz": 26.6}, "Ga3": {"Vzz_1e21_V_per_m2": -3.04, "asymmetry": 0.66, "Vzz_axis": "along b", "isotope": "69Ga", "quadrupole_coupling_size_MHz": 12.6, "highest_NQR_line_MHz": 6.72}, "Ga4": {"Vzz_1e21_V_per_m2": -2.67, "asymmetry": 0.25, "Vzz_axis": "along b", "isotope": "69Ga", "quadrupole_coupling_size_MHz": 11.0, "highest_NQR_line_MHz": 5.57}, "Ga5": {"Vzz_1e21_V_per_m2": -2.6, "asymmetry": 0.38, "Vzz_axis": "along b", "isotope": "69Ga", "quadrupole_coupling_size_MHz": 10.8, "highest_NQR_line_MHz": 5.51}, "Ga6": {"Vzz_1e21_V_per_m2": -2.87, "asymmetry": 0.68, "Vzz_axis": "along b", "isotope": "69Ga", "quadrupole_coupling_size_MHz": 11.9, "highest_NQR_line_MHz": 6.37}, "Ga7": {"Vzz_1e21_V_per_m2": 7.46, "asymmetry": 0.28, "Vzz_axis": "along b", "isotope": "69Ga", "quadrupole_coupling_size_MHz": 30.8, "highest_NQR_line_MHz": 15.6}}}, "structure": {"cell": {"a": 3.767, "b": 40.385, "c": 3.757}, "sites": [["Nb", "2a", 0, 0, 0], ["Nb", "4i", 0, 0.2161, 0], ["Nb", "4j", 0, 0.392, 0.5], ["Ga", "2c", 0.5, 0, 0.5], ["Ga", "4i", 0, 0.1116, 0], ["Ga", "4i", 0, 0.3354, 0], ["Ga", "4i", 0, 0.4455, 0], ["Ga", "4j", 0, 0.0547, 0.5], ["Ga", "4j", 0, 0.164, 0.5], ["Ga", "4j", 0, 0.2717, 0.5]], "relaxed_in": "r²SCAN", "starting_structure": "a measured one from the Crystallography Open Database"}, "ground_state": {"method": "r²SCAN", "program": "dft", "energy_above_hull_meV_per_atom": 0, "magnetic_order": "none"}, "notes_on_the_results": {"notes": ["By Löwdin's projections, Ga1's p orbital along the axis of Vzz holds 0.49 electrons, and the two across it 0.73 each on average; Ga2's p orbital along the axis of Vzz holds 0.49 electrons, and the two across it 0.73 each on average; Ga7's p orbital along the axis of Vzz holds 0.64 electrons, and the two across it 0.78 each on average. These counts move charge from anions to cations, so they compare only between sites with like neighbours, and to about 0.03 electron. In our tests such counts followed large changes of a gradient, but not always those of about 10%.", "At Nb1, Nb2 and Nb3, a coarser mesh of k-points may change the gradient by up to a quarter, or by 0.04 × 10²¹ V/m² where it is small."]}, "run_times": {"this_property": ["r²SCAN single point with electric field gradients, 2 runs (18 atoms): 21 s (308 k-points) and 38 s (648 k-points) on 16 vCPUs (AMD EPYC).", "r²SCAN single point (18 atoms, 308 k-points): 27 s on 16 vCPUs (AMD EPYC).", "Together these used 23 vCPU-minutes."]}}